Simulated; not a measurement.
{"formula": "SrInSi", "space_group": "C2/m", "property": "relaxed structure and formation energy", "method": {"name": "r²SCAN", "program": "dft", "known_error": "On alloys and other crystals with few anions or none in our tests, it missed measured formation enthalpies by 0.05 eV per atom and volumes by 1.5% on average. Its competing phases and elements may have used any of our builds. Put on one zero, their energies agreed within 0.13 meV per atom in nine of ten, but about one magnetic run in fifty ended in another state."}, "notes": ["The hull is built from a list of measured and predicted phases of these elements, in the same method. Most of those were relaxed by a learned potential and then loosely by DFT, which in a few left the potential's cell as it was.", "The states at the Fermi level are averaged over about 0.1 eV.", "The formation energy is relative to fcc Sr (ferromagnetic in r²SCAN, unlike the real metal; the moments lower that metal by about 8 meV per Sr atom), tetragonal In and diamond Si."], "values": {"formation_energy_eV_per_atom": -0.468, "energy_above_hull_meV_per_atom": 54, "cohesive_energy_eV_per_atom": 3.42, "band_gap_eV": 0.0, "states_at_fermi_level_per_eV_per_atom": 0.34, "unenhanced_sommerfeld_coefficient_mJ_per_K2_per_mol_of_atoms": 0.8, "density_g_per_cm3": 4.84, "volume_Å3_per_atom": 26.35, "magnetic_order": "none", "dimensions_of_bonding": 3, "is_polar": false, "nearest_neighbours_Å": {"Si–Si": 2.39, "In–Si": 2.64, "Sr–Si": 3.35}, "neighbours": {"Sr": "6 Si (2 at 3.35, 2 at 3.36 and 2 at 3.43 Å), 6 In at 3.46 to 3.68 Å and 4 Sr (1 at 3.96, 1 at 3.99 and 2 at 4.01 Å)", "In": "1 Si at 2.64 Å, 2 In at 2.85 Å and 6 Sr at 3.46 to 3.68 Å", "Si": "2 Si at 2.39 and 2.40 Å, 1 In at 2.64 Å and 6 Sr (2 at 3.35, 2 at 3.36 and 2 at 3.43 Å)"}, "lowest_mixture_of_other_formulas": [{"formula": "SrIn2", "space_group": "P6_3/mmc", "share_of_atoms": 0.5, "formation_energy_eV_per_atom": -0.621, "structure_is_from": "the Materials Project"}, {"formula": "SrSi2", "space_group": "P4_132", "share_of_atoms": 0.5, "formation_energy_eV_per_atom": -0.424, "structure_is_from": "the Materials Project"}], "energy_above_that_mixture_meV_per_atom": 54}, "structure": {"cell": {"a": 16.409, "b": 4.951, "c": 4.011, "beta": 104.03}, "sites": [["Sr", "4i", 0.1077, 0, 0.3536], ["In", "4i", 0.2932, 0, 0.0855], ["Si", "4i", 0.4588, 0, 0.2098]], "relaxed_in": "r²SCAN", "before_relaxation": {"source": "a calculated one from the Alexandria database", "space_group": "C2/m", "cell": {"a": 16.631, "b": 4.954, "c": 3.994, "beta": 103.43}, "sites": [["Sr", "4i", 0.1047, 0, 0.3456], ["In", "4i", 0.2929, 0, 0.118], ["Si", "4i", 0.4584, 0, 0.2105]]}}, "notes_on_the_results": {"notes": ["DFT reaches this structure both by itself and after a learned potential has taken the relaxation's first steps. No distortion of lower symmetry was looked for, except any that an order of spins or orbitals brings, so the crystal may be unstable against one.", "Another structure of this formula, one built by analogy with a form of SrAlSi, in space group P-6m2, lies 48 meV per atom above the crystal.", "No moments survive from a start with parallel spins."]}, "run_times": {"relaxation_and_ground_state": ["The learned potential PET-MAD, first guess at the structure, which DFT may not use (6 atoms): 17 s on 4 vCPUs (Intel Xeon).", "r²SCAN single point, 5 runs (6 atoms): from 8 s (224 k-points, light settings) to 23 s (224 k-points, spin-polarised, light settings) on 4 vCPUs (Intel Xeon), summing to 76 s.", "r²SCAN relaxation (6 atoms, 243 k-points, 8 steps): 6 s on 16 vCPUs (AMD EPYC).", "r²SCAN relaxation (6 atoms, 120 k-points, 5 steps): 14 s on 4 vCPUs (Intel Xeon).", "r²SCAN single point with band energies (6 atoms, 288 k-points, bands at 409 k-points): 6 s on 16 vCPUs (AMD EPYC).", "Together these used 10 vCPU-minutes."]}}